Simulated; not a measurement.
{"formula": "ZrO2", "space_group": "Fm-3m", "property": "vacancy", "of": {"defect": "Zr vacancy", "charge": 0}, "method": {"name": "r²SCAN supercell, relaxed in a fixed cell", "program": "dft", "known_error": "In 25 pure metals the vacancy's energy was 0.3 eV from the measured one on average and up to 1.1 eV off, and five vacancies other than O's in compounds with a gap were 0.2 to 1.1 eV too low; no alloy or metallic compound was checked, and of magnetic compounds only two oxides, whose O vacancies were 0.3 and 0.9 eV too high."}, "notes": ["Those differ slightly, which adds to the error of any difference between the runs, and can by itself fail a check.", "Only the neutral defect was calculated, though in a crystal with a gap a charged one may cost less.", "The remaining notes are on the crystal's structure and ground state.", "A real form can lie above another if it is made at high pressure or temperature. DFT can also misrank two forms, as r²SCAN puts rutile above anatase, and hcp Co above bcc.", "The gap in r²SCAN is typically 20 to 30% too narrow, by our tests."], "values": {"formation_energy_with_its_atom_put_in_its_element_eV": null, "element_as": null, "change_of_net_moment_muB": null}, "structure": {"cell": {"a": 5.089}, "sites": [["Zr", "4a", 0, 0, 0], ["O", "8c", 0.25, 0.25, 0.25]], "relaxed_in": "r²SCAN", "starting_structure": "a measured one from the Crystallography Open Database"}, "ground_state": {"method": "r²SCAN", "program": "dft", "energy_above_hull_meV_per_atom": 56, "magnetic_order": "none"}, "notes_on_the_results": {"notes": ["Its energy isn't settled. One O lies 6.6 Å away, about as far as the supercell reaches, yet its bond to one O, which is 4.2 Å from the defect, goes from 2.54 to 2.92 Å. So the distortion may be that of the defect and its copies together, and a lone one's may differ. In a supercell of 81 atoms that repeats every 10.8 Å, the calculation gave 14.45 eV for the vacancy, against ω-Zr (space group P6/mmm, lower in r²SCAN than its usual form). The cell's net moment changed by 2.00 μB. A lone vacancy's energy in this crystal may be very different, so nothing here counts as a value. A learned potential (PET-OMat) gave DFT its first guess. Four further starting structures for DFT had a new bond or two between the vacancy's anions. Those gave no clearly lower form.", "The remaining notes are on the crystal's structure and ground state.", "The crystal lies 56 meV per atom above another structure of this formula, a measured one (COD 2300296) in space group P2_1/c."]}, "run_times": {"this_property": ["The learned potential PET-OMat, relaxations of a supercell with a vacancy (80 atoms, 1 defect position): 44 s on 16 vCPUs (Intel Xeon).", "r²SCAN relaxation in a fixed cell, 10 runs (2×2×2 k-mesh): from 19 s (80 atoms, 7 steps) to 73 s (80 atoms, spin-polarised, 9 steps) on 16 vCPUs (AMD EPYC), summing to 7.3 min.", "r²SCAN single point, 17 runs (80 atoms, spin-polarised): from 18 s (2×2×2 k-mesh) to 61 s (16 k-points) on 16 vCPUs (AMD EPYC), summing to 9.5 min.", "r²SCAN single point, 2 runs (3 atoms): 3 s (6×6×6 k-mesh) and 5 s (432 k-points) on 4 vCPUs.", "r²SCAN single point (80 atoms, 2×2×2 k-mesh, spin-polarised): 95 s on 16 vCPUs (AMD EPYC).", "Together these used 5.1 vCPU-hours.", "Its runs, timed or not, include those on the perfect crystal, but not any shared ones behind its element's energy."]}}